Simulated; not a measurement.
{"formula": "Y3Cu2Ge4", "space_group": "C2/m", "property": "relaxed structure and formation energy", "method": {"name": "r²SCAN", "program": "dft", "known_error": "On alloys and other crystals with few anions or none in our tests, it missed measured formation enthalpies by 0.05 eV per atom and volumes by 1.5% on average. Its competing phases and elements may have used any of our builds. Put on one zero, their energies agreed within 0.13 meV per atom in nine of ten, but about one magnetic run in fifty ended in another state."}, "notes": ["A learned potential took the relaxation's first steps, and DFT finished it. No distortion of lower symmetry was looked for, except any that an order of spins or orbitals brings, so the crystal may be unstable against one.", "The hull is built from a list of measured and predicted phases of these elements, in the same method. Most of those were relaxed by a learned potential and then loosely by DFT, which in a few left the potential's cell as it was.", "In our tests the cohesive energies of 22 transition metals missed by 0.4 eV per atom on average, and a compound carries its elements' errors in proportion.", "The states at the Fermi level are averaged over about 0.1 eV.", "A label such as Y1 counts that element's sites, in the structure's order.", "The formation energy is relative to hcp Y (ferromagnetic in r²SCAN, unlike the real metal; the moments lower that metal by about 40 meV per Y atom), fcc Cu and diamond Ge.", "Our list of phases has no other structure of this formula, so none was compared."], "structure": {"cell": {"a": 10.743, "b": 4.151, "c": 8.118, "beta": 101.91}, "sites": [["Y", "2a", 0, 0, 0], ["Y", "4i", 0.3388, 0, 0.3321], ["Cu", "4i", 0.3892, 0, 0.7157], ["Ge", "4i", 0.0626, 0, 0.3859], ["Ge", "4i", 0.2872, 0, 0.9402]], "relaxed_in": "r²SCAN", "before_relaxation": {"source": "a calculated one from the Alexandria database", "space_group": "C2/m", "cell": {"a": 10.78, "b": 4.178, "c": 8.194, "beta": 102.77}, "sites": [["Y", "2a", 0, 0, 0], ["Y", "4i", 0.3395, 0, 0.3313], ["Cu", "4i", 0.3879, 0, 0.7144], ["Ge", "4i", 0.0633, 0, 0.3873], ["Ge", "4i", 0.2878, 0, 0.9397]]}}, "values": {"formation_energy_eV_per_atom": -0.77, "energy_above_hull_meV_per_atom": 0, "cohesive_energy_eV_per_atom": 4.73, "band_gap_eV": 0.0, "states_at_fermi_level_per_eV_per_atom": 0.38, "unenhanced_sommerfeld_coefficient_mJ_per_K2_per_mol_of_atoms": 0.9, "density_g_per_cm3": 6.42, "volume_Å3_per_atom": 19.68, "magnetic_order": "none", "dimensions_of_bonding": 3, "is_polar": false, "nearest_neighbours_Å": {"Cu–Ge": 2.31, "Y–Cu": 3.03, "Y–Ge": 3.05}, "neighbours": {"Y1": "8 Ge (4 at 3.05, 2 at 3.07 and 2 at 3.22 Å) and 4 Cu at 3.15 Å", "Y2": "4 Cu (1 at 3.03, 1 at 3.05 and 2 at 3.17 Å) and 8 Ge at 3.09 to 3.14 Å", "Cu": "3 Ge (1 at 2.31 and 2 at 2.33 Å) and 6 Y at 3.03 to 3.17 Å", "Ge1": "2 Cu at 2.33 Å, 1 Ge at 2.50 Å and 6 Y at 3.07 to 3.14 Å", "Ge2": "1 Cu at 2.31 Å, 2 Ge at 2.49 Å and 6 Y at 3.05 to 3.22 Å"}, "shortest_distances_of_other_pairs_Å": {"Y–Y": 3.94}, "lowest_mixture_of_other_formulas": [{"formula": "Y3Cu4Ge4", "space_group": "Immm", "share_of_atoms": 0.611, "formation_energy_eV_per_atom": -0.689, "structure_is_from": "the Materials Project"}, {"formula": "Y2Ge3", "space_group": "Fmmm", "share_of_atoms": 0.278, "formation_energy_eV_per_atom": -0.826, "structure_is_from": "our own calculations"}, {"formula": "YGe", "space_group": "Cmcm", "share_of_atoms": 0.111, "formation_energy_eV_per_atom": -0.977, "structure_is_from": "the Materials Project"}], "energy_above_that_mixture_meV_per_atom": -11}, "notes_on_the_results": {"notes": ["The relaxed crystal is itself among the listed phases, one from Alexandria.", "No lower state came from starting with parallel spins."]}, "run_times": {"relaxation_and_ground_state": ["The learned potential PET-MAD, first guess at the structure, which DFT may not use (9 atoms): 16 s on 4 vCPUs (AMD EPYC).", "r²SCAN single point, 2 runs (9 atoms): 16 s (200 k-points, light settings) and 23 s (60 k-points, spin-polarised) on 4 vCPUs (AMD EPYC).", "r²SCAN single point, 3 runs (9 atoms): from 9 s (200 k-points, spin-polarised, light settings) to 11 s (480 k-points) on 16 vCPUs (AMD EPYC), summing to 29 s.", "r²SCAN relaxation (9 atoms, 240 k-points, 6 steps): 13 s on 16 vCPUs (AMD EPYC).", "r²SCAN single point with band energies (9 atoms, 240 k-points, bands at 353 k-points): 15 s on 16 vCPUs (AMD EPYC).", "Together these used 19 vCPU-minutes."]}}